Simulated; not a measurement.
{"formula": "Bi6RuO12", "space_group": "P-1", "property": "surface energy and work function", "of": {"face": "(0 1 -1)", "termination": "Bi, with O at 0.34 Å and O at 0.65 Å beneath it as cut"}, "method": {"name": "r²SCAN on a slab", "program": "dft", "known_error": "In our r²SCAN tests on four faces of Fe and Ni, work functions were 0.25 to 1.0 eV too low, and Fe's mean surface energy matched measurement; other magnets' are untested."}, "notes": ["The slab was started in the crystal's magnetic order, and no other was tried at the face.", "The surface stress is rough: in our test on one face of a metal, it went from 0.8 to 1.9 N/m with the mesh and the thickness.", "The moments are sizes, for each element's outermost atoms, however deep those lie. Each is within a sphere whose radius is about 0.4 of its atom's shortest bond, so a change in that bond at the face changes the value by that alone.", "The cut breaks 7.2 Bi–O (2.56 to 2.65 Å) bonds per nm², besides 14.3 Bi–O (2.70 to 2.85 Å) contacts, for the two new faces together.", "The slab is bare and stoichiometric. A learned potential (PET-OMat) chose its cut and starting positions, from which r²SCAN relaxed it. A reconstruction may have been missed, and no other thickness was tried.", "The values leave out spin–orbit coupling.", "The remaining notes are on the crystal's structure and ground state.", "Without a U, r²SCAN can turn an insulating oxide or halide with moments into a metal.", "The magnetic orders were compared without spin–orbit coupling, which is strong on Ru, and can change which is lowest.", "r²SCAN can give a metal moments that are too large, or that the real one lacks, and can choose the wrong order."], "caution": "Some of these results are doubtful; see the notes after them.", "values": {"surface_energy_J_per_m2": 0.31, "work_function_eV": 4.5, "tensile_surface_stress_averaged_over_directions_N_per_m": 0.4, "outer_atoms_move_out_from_slab_middle_A": {"Bi": -0.16}, "moment_within_spheres_of_topmost_atoms_μB": {"Ru": 1.07}, "their_moment_within_spheres_in_the_crystal_μB": {"Ru": 1.06}}, "structure": {"cell": {"a": 6.677, "b": 6.685, "c": 6.745, "alpha": 98.67, "beta": 101.7, "gamma": 100.15}, "sites": [["Bi", "2i", 0.1476, 0.5865, 0.2908], ["Bi", "2i", 0.2913, 0.1429, 0.5837], ["Bi", "2i", 0.4176, 0.7075, 0.8531], ["Ru", "1a", 0, 0, 0], ["O", "2i", 0.0144, 0.7153, 0.9351], ["O", "2i", 0.0716, 0.9769, 0.2895], ["O", "2i", 0.1747, 0.4158, 0.5426], ["O", "2i", 0.2948, 0.0684, 0.9898], ["O", "2i", 0.4256, 0.5514, 0.1772], ["O", "2i", 0.4412, 0.8003, 0.5583]], "relaxed_in": "r²SCAN", "starting_structure": "a calculated one from the Alexandria database", "slab": {"atoms": 114, "thickness_A": 15.3, "surface_cell": {"a": 6.68, "b": 16.82, "gamma": 84.6}}}, "ground_state": {"method": "r²SCAN", "program": "dft", "energy_above_hull_meV_per_atom": 25, "magnetic_order": "antiferromagnetic"}, "notes_on_the_results": {"notes": ["The atoms of so soft a crystal can stay where the learned potential left them, with forces under the limit, so the outer atoms' moves are unsure.", "The remaining notes are on the crystal's structure and ground state.", "The crystal's relaxation began in space group R-3 with 19 atoms in the primitive cell, and didn't keep that symmetry.", "Against the structure on which the magnetic orders were first compared, the lowest one's relaxation strains the crystal by up to 2.0% and shifts atoms by up to 0.12 Å."]}, "run_times": {"this_property": ["The learned potential PET-OMat, first guess at the structure, which DFT may not use (38 atoms): 10 s on 4 vCPUs (AMD EPYC).", "The learned potential PET-OMat, screening and relaxations of candidate slabs, 6 runs: from 9 s (at most 96 atoms) to 6.8 min (at most 149 atoms, 9 faces) on 16 vCPUs, summing to 19 min.", "r²SCAN relaxation in a fixed cell, 3 runs (114 atoms, spin-polarised, cell with vacuum): from 8.8 min (18 k-points, 7 steps) to 11 min (18 k-points, 10 steps) on 16 vCPUs (AMD EPYC), summing to 29 min.", "r²SCAN single point, 3 runs (114 atoms, spin-polarised, cell with vacuum): from 4.5 min to 4.9 min (both of those: 36 k-points) on 32 vCPUs (AMD EPYC), summing to 14 min.", "r²SCAN single point, 3 runs (38 atoms, spin-polarised): from 3.1 min to 3.3 min (both of those: 468 k-points) on 16 vCPUs (AMD EPYC), summing to 9.6 min.", "r²SCAN single point with band energies (114 atoms, 35 k-points, bands at 17 k-points, spin-polarised, cell with vacuum): 6.3 min on 32 vCPUs (AMD EPYC).", "Together these used 26 vCPU-hours.", "These runs were for 3 cuts of its faces together."]}}